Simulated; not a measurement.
{"formula": "FeSb4", "space_group": "C222_1", "property": "Mössbauer parameters", "of": {"nucleus": "121Sb"}, "method": {"name": "r²SCAN", "program": "dft", "known_error": "In our tests its isomer shifts missed 16 measured ones by 0.5 mm/s on average, and its quadrupole couplings missed 83 measured ones of various elements, three of them Sb's, by 10% in the median."}, "notes": ["The parameters are for atoms at rest. Velocities are for the γ ray of 37.13 keV. The coupling is eQVzz, for the ground level's tabulated quadrupole moment Q of −543 mb (Stone, IAEA, INDC(NDS)-0833, 2021). A site's number counts its element's sites in the structure's order.", "The isomer shift is against InSb, from the density at the nucleus by a straight line that is fitted to the measured shifts of 16 sites. In our tests that line put InSb itself at +0.47 mm/s, and not at zero. How well it ranks similar crystals hasn't been tested.", "Spin–orbit coupling is left out, which can move the gradients at and beside Sb. In our tests it moved some heavy elements' by next to nothing, and Bi's in Bi₂Se₃ by over half.", "The remaining notes are on the crystal's structure and ground state.", "r²SCAN puts the magnetic metals Cr, Fe and Co too low in energy beside many of their compounds, so one that has been made can seem unstable, most of all where that element is among its competing phases."], "caution": "The crystal's structure or ground state is in some doubt; see the notes after the results.", "structure": {"cell": {"a": 6.025, "b": 12.193, "c": 6.576}, "sites": [["Fe", "4b", 0, 0.1854, 0.25], ["Sb", "8c", 0.185, 0.1955, 0.6098], ["Sb", "8c", 0.2313, 0.4714, 0.7095]], "relaxed_in": "r²SCAN", "starting_structure": "a guess, made by putting other elements into another crystal's structure, and relaxing or resizing it with learned potentials"}, "values": {"sites": {"Sb1": {"isomer_shift_mm_per_s": -1.04, "quadrupole_coupling_mm_per_s": 13.97, "Vzz_1e21_V_per_m2": -31.9, "asymmetry": 0.79, "Vzz_axis": "at 23° to its shortest bond (to Fe)"}, "Sb2": {"isomer_shift_mm_per_s": -0.91, "quadrupole_coupling_mm_per_s": 7.98, "Vzz_1e21_V_per_m2": -18.2, "asymmetry": 0.37, "Vzz_axis": "towards a neighbouring Fe"}}, "mean_isomer_shift_mm_per_s": -0.98}, "ground_state": {"method": "r²SCAN", "program": "dft", "energy_above_hull_meV_per_atom": 116, "magnetic_order": "none"}, "notes_on_the_results": {"notes": ["By Löwdin's projections, Sb1's valence shell holds 1.73 s and 3.29 p electrons, of which the p orbital along the axis of Vzz holds 1.29 electrons, and the two across it 1.00 each on average; Sb2's valence shell holds 1.68 s and 3.27 p electrons, of which the p orbital along the axis of Vzz holds 1.18 electrons, and the two across it 1.04 each on average. These counts move charge from anions to cations, so they compare only between sites with like neighbours, and to about 0.03 electron. In our tests such counts followed large changes of a gradient, but not always those of about 10%. In a few test crystals an s electron was worth about −19 mm/s of shift, and a p electron +1.", "The remaining notes are on the crystal's structure and ground state.", "In r²SCAN, a gap as narrow as this crystal's is often half the real one, or less."]}, "run_times": {"this_property": ["r²SCAN single point with electric field gradients (10 atoms, 144 k-points): 21 s on 4 vCPUs (AMD EPYC).", "r²SCAN single point (10 atoms, 144 k-points): 32 s on 4 vCPUs (AMD EPYC).", "Together these used 3.5 vCPU-minutes."]}}